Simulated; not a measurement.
{"series": "Loss of CO from M(C6H6)(CO)3 as a neutral molecule, in the gas", "what_changes": "the central atom, M", "about": "These values are gathered from the members' own records, and the series may have further members that aren't given here. A pair of members is compared in the methods that have both. The methods disagree on it if two put it in opposite orders, each by more than any stated margin, and it's otherwise too close to tell if one is within that margin. Signs are counted likewise. A percentage is null where the mean size is within the margin. Agreement between methods doesn't show that they're right.", "quantities": [{"quantity": "the reaction's enthalpy at 298 K, in kJ/mol", "methods_and_checks": ["Single points, in Gaussian bases, on PBE0-D3(BJ) structures, with shared vibrational and spin–orbit terms. CCSD(T) is in a triple-zeta basis, with MP2's correction to quadruple zeta. A member may never have been made. The check that follows covers only the members that are marked as within it. On 25 measured binding enthalpies of neutral ligands (mostly CO on transition metals, and amines and ethers on group 13), ωB97M-V is off by a mean of 13 kJ/mol (12%), and misses the marks that were set beforehand."], "members": [{"member": "Cr(C6H6)(CO)3", "note": "It's within the check. ωB97M-V's reaction energy is 36 kJ/mol below CCSD(T)'s 220 (both electronic), so the main value is unsure. The methods disagree on the spin of Cr(C6H6)(CO)2: the singlet is lower in ωB97M(2). Every value is for the triplet. The DFT code warned of Cr(C6H6)(CO)3 in CCSD(T) (failed full ci check), so that method's value is less sure.", "ωB97M-V": 172.7, "PBE0-D3(BJ)": 197.0, "r²SCAN-D4": 223.2, "ωB97M(2)": 257.4, "CCSD(T)": 208.8}, {"member": "Mo(C6H6)(CO)3", "note": "It's within the check.", "ωB97M-V": 202.0, "PBE0-D3(BJ)": 231.7, "r²SCAN-D4": 241.8, "ωB97M(2)": 215.7, "CCSD(T)": 209.3}, {"member": "W(C6H6)(CO)3", "note": "It's within the check. In ωB97M-V the triplet of W(C6H6)(CO)2 is only 19 kJ/mol higher, which is too little to be sure of its spin.", "ωB97M-V": 238.5, "PBE0-D3(BJ)": 267.8, "r²SCAN-D4": 277.6, "ωB97M(2)": 251.4, "CCSD(T)": 238.0}], "agreement": {"margin": 4.0, "all methods": {"on_each_member's_sign": {"agree": 3, "disagree": 0}, "on_each_pair's_order": {"agree": 1, "disagree": 2}}, "PBE0-D3(BJ) against ωB97M-V": {"on_each_member's_sign": {"agree": 3, "disagree": 0}, "on_each_pair's_order": {"agree": 3, "disagree": 0}, "mean_difference": 27.8, "mean_absolute_difference_as_percent_of_the_mean_size": 13.6, "mean_absolute_difference_in_changes_between_members_as_percent_of_their_mean_size": 8.2}, "r²SCAN-D4 against ωB97M-V": {"on_each_member's_sign": {"agree": 3, "disagree": 0}, "on_each_pair's_order": {"agree": 3, "disagree": 0}, "mean_difference": 43.1, "mean_absolute_difference_as_percent_of_the_mean_size": 21.1, "mean_absolute_difference_in_changes_between_members_as_percent_of_their_mean_size": 17.3}, "ωB97M(2) against ωB97M-V": {"on_each_member's_sign": {"agree": 3, "disagree": 0}, "on_each_pair's_order": {"agree": 1, "disagree": 2}, "mean_difference": 37.1, "mean_absolute_difference_as_percent_of_the_mean_size": 18.2, "mean_absolute_difference_in_changes_between_members_as_percent_of_their_mean_size": 109.1}, "CCSD(T) against ωB97M-V": {"on_each_member's_sign": {"agree": 3, "disagree": 0}, "on_each_pair's_order": {"agree": 2, "disagree": 0, "too_close_to_tell": 1}, "mean_difference": 14.3, "mean_absolute_difference_as_percent_of_the_mean_size": 7.2, "mean_absolute_difference_in_changes_between_members_as_percent_of_their_mean_size": 55.6}}}, {"quantity": "the length of the bond that breaks, in Å", "methods_and_checks": ["Relaxed in PBE0-D3(BJ), in the DFT code. On 33 measured gas-phase bond lengths, PBE0-D3(BJ) is off by a mean of 0.009 Å (0.5%), and passes the marks that were set beforehand."], "members": [{"member": "Cr(C6H6)(CO)3", "PBE0-D3(BJ)": 1.833}, {"member": "Mo(C6H6)(CO)3", "PBE0-D3(BJ)": 1.97}, {"member": "W(C6H6)(CO)3", "PBE0-D3(BJ)": 1.972}]}]}